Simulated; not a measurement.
{"formula": "MgHF", "space_group": "Pmn2_1", "property": "band gap", "method": {"name": "HSE06, without phonons or spin–orbit coupling, but for the values that name the coupling", "program": "dft"}, "notes": ["HSE06's band edges were sought on its k-mesh, at points where the ground state's bands lie at or near their edges, and where its own levels pointed to a narrower gap. So a place that symmetry doesn't fix is usually taken from those bands, and is only rough.", "Coordinates of k are in the reciprocal axes of the conventional cell."], "structure": {"cell": {"a": 3.024, "b": 4.581, "c": 4.563}, "sites": [["Mg", "2a", 0, 0.2424, 0], ["H", "2a", 0, 0.9484, 0.3067], ["F", "2a", 0, 0.5533, 0.6973]], "relaxed_in": "r²SCAN", "starting_structure": "a calculated one from the Alexandria database"}, "values": {"band_gap_eV": 6.05, "gap_type": "indirect", "valence_top_at": "near k = (0.26, 0, 0)", "conduction_bottom_at": "zone-boundary point k = (0.5, 0, 0.5)", "least_direct_gap_eV": 6.38, "least_direct_gap_at": "zone-boundary point k = (0, 0.5, 0)", "band_gap_with_spin_orbit_eV": 6.05}, "ground_state": {"method": "r²SCAN", "program": "dft", "energy_above_hull_meV_per_atom": 20, "band_gap_eV": 5.44, "magnetic_order": "none"}, "notes_on_the_results": {"notes": ["Spin–orbit coupling doesn't change the gap in r²SCAN on this structure, and so is taken not to change HSE06's."], "on_the_method": {"known_error": "In our tests on 19 halides to which it gave over 6 eV, HSE06 was 2 eV narrower than the measured gap on average."}}, "run_times": {"this_property": ["HSE06 single point with band energies (6 atoms, 72 k-points, bands at 5 k-points): 4 s on 16 vCPUs (AMD EPYC).", "r²SCAN+SOC single point with band energies (6 atoms, 144 k-points, with a search for the band edges over many further k-points): 5 s on 16 vCPUs (AMD EPYC).", "Together these used 2.4 vCPU-minutes.", "Of these, the runs added for a study of the band edges with spin–orbit coupling (methods run: r²SCAN+SOC) used 80 vCPU-seconds.", "A calculation may also rest on runs that weren't added for it."]}}